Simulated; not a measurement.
{"formula": "Ca3AuZn", "space_group": "C2/m", "property": "relaxed structure and formation energy", "method": {"name": "r²SCAN", "program": "dft", "known_error": "On alloys and other crystals with few anions or none in our tests, it missed measured formation enthalpies by 0.05 eV per atom and volumes by 1.5% on average. Its competing phases and elements may have used any of our builds. Put on one zero, their energies agreed within 0.13 meV per atom in nine of ten, but about one magnetic run in fifty ended in another state."}, "notes": ["A learned potential took the relaxation's first steps, and DFT finished it. No distortion of lower symmetry was looked for, except any that an order of spins or orbitals brings, so the crystal may be unstable against one.", "The values with spin–orbit coupling rest on a further run, with no atom moved. All the others leave it out.", "The hull is built from a list of measured and predicted phases of these elements, in the same method. Most of those were relaxed by a learned potential and then loosely by DFT, which in a few left the potential's cell as it was.", "In our tests the cohesive energies of 22 transition metals missed by 0.4 eV per atom on average, and a compound carries its elements' errors in proportion.", "The states at the Fermi level are averaged over about 0.1 eV.", "A label such as Ca1 counts that element's sites, in the structure's order.", "The formation energy is relative to fcc Ca, fcc Au and hcp Zn.", "Our list of phases has no other structure of this formula, so none was compared."], "structure": {"cell": {"a": 21.094, "b": 4.122, "c": 6.811, "beta": 98}, "sites": [["Ca", "4i", 0.0104, 0, 0.2442], ["Ca", "4i", 0.1808, 0, 0.1083], ["Ca", "4i", 0.3651, 0, 0.3845], ["Au", "4i", 0.4262, 0, 0.9973], ["Zn", "4i", 0.2412, 0, 0.5998]], "relaxed_in": "r²SCAN", "before_relaxation": {"source": "a calculated one from the Alexandria database", "space_group": "C2/m", "cell": {"a": 20.963, "b": 4.29, "c": 6.603, "beta": 98.95}, "sites": [["Ca", "4i", 0.0056, 0, 0.2435], ["Ca", "4i", 0.1817, 0, 0.0994], ["Ca", "4i", 0.3676, 0, 0.4076], ["Au", "4i", 0.4234, 0, 0.9784], ["Zn", "4i", 0.2389, 0, 0.601]]}}, "values": {"formation_energy_eV_per_atom": -0.428, "energy_above_hull_meV_per_atom": 68, "cohesive_energy_eV_per_atom": 2.66, "band_gap_eV": 0.0, "states_at_fermi_level_per_eV_per_atom": 0.68, "unenhanced_sommerfeld_coefficient_mJ_per_K2_per_mol_of_atoms": 1.61, "density_g_per_cm3": 4.33, "volume_Å3_per_atom": 29.32, "magnetic_order": "none", "formation_energy_with_spin_orbit_eV_per_atom": -0.434, "band_gap_with_spin_orbit_eV": 0.0, "states_at_fermi_level_with_spin_orbit_per_eV_per_atom": 0.69, "dimensions_of_bonding": 3, "is_polar": false, "nearest_neighbours_Å": {"Zn–Zn": 2.52, "Ca–Au": 3.06, "Ca–Zn": 3.06}, "neighbours": {"Ca1": "4 Au (2 at 3.06 and 2 at 3.07 Å) and 7 Ca at 3.29 to 3.96 Å", "Ca2": "2 Au at 3.07 Å, 4 Zn (2 at 3.16, 1 at 3.41 and 1 at 3.85 Å) and 8 Ca at 3.84 to 4.12 Å", "Ca3": "3 Zn (2 at 3.06 and 1 at 3.17 Å), 1 Au at 3.09 Å and 9 Ca at 3.92 to 4.12 Å", "Au": "7 Ca (2 at 3.06, 4 at 3.07 and 1 at 3.09 Å) and 1 Au at 3.11 Å", "Zn": "2 Zn at 2.52 Å (109° apart) and 7 Ca (6 at 3.06 to 3.41 and 1 at 3.85 Å)"}, "lowest_mixture_of_other_formulas": [{"formula": "Ca5Au2", "space_group": "C2/c", "share_of_atoms": 0.7, "formation_energy_eV_per_atom": -0.573, "structure_is_from": "the Materials Project"}, {"formula": "CaZn2", "space_group": "Imma", "share_of_atoms": 0.3, "formation_energy_eV_per_atom": -0.318, "structure_is_from": "the Materials Project"}], "energy_above_that_mixture_meV_per_atom": 68}, "notes_on_the_results": {"notes": ["No lower state came from starting with parallel or opposed spins."]}, "run_times": {"relaxation_and_ground_state": ["The learned potential PET-MAD, first guess at the structure, which DFT may not use (10 atoms): 13 s on 4 vCPUs (AMD EPYC).", "r²SCAN single point, 2 runs (10 atoms): 15 s (135 k-points, light settings) and 44 s (36 k-points, spin-polarised) on 4 vCPUs (Intel Xeon).", "r²SCAN single point, 9 runs (10 atoms): from 9 s (288 k-points) to 55 s (135 k-points, spin-polarised, light settings) on 16 vCPUs (AMD EPYC), summing to 3.5 min.", "r²SCAN relaxation (10 atoms, 144 k-points, 6 steps): 19 s on 16 vCPUs (AMD EPYC).", "r²SCAN single point with band energies (10 atoms, 160 k-points, bands at 240 k-points): 15 s on 16 vCPUs (AMD EPYC).", "r²SCAN single point with density of states (10 atoms, 100 k-points, 800-point k-mesh for the density of states): 13 s on 16 vCPUs (AMD EPYC).", "r²SCAN+SOC single point with density of states (10 atoms, 100 k-points, 800-point k-mesh for the density of states): 80 s on 16 vCPUs (AMD EPYC).", "Together these used 95 vCPU-minutes."]}}